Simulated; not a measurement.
{"formula": "YOF", "space_group": "R-3m", "property": "point defect", "of": {"defect": "Mg on Y's site"}, "method": {"name": "r²SCAN supercell at one k-point, searched from several starting structures in PBEsol, corrected for its size, and set against HSE06's band edges, with the energies of the states that are stable or nearly so from a larger supercell of 132 atoms", "program": "VASP 6.6.1, with our DFT code for the band edges and the permittivity, and pydefect 0.10.1 for the correction", "known_error": "Twenty-four acceptors' levels were 0.26 eV from measured ones on average, and mostly too deep; formation energies were 0.5 eV off for Schottky and Frenkel pairs, nearly all in halides, and a like calculation of neutral oxygen vacancies was 0.8 eV off; those tests had no larger supercell, with which 21 acceptors' error fell from 0.22 to 0.16 eV."}, "notes": ["Charges from +3 to −1 were calculated, in a supercell of 66 atoms whose images lie 10.0 Å apart. There, at one mean-value k-point, away from Γ, VASP relaxed 22 defect structures with PBEsol, and then, with r²SCAN, the best at each charge that the defect held. A relaxation stops, often at its first step in the second functional, once it is predicted to gain under 4 meV more in the first or 8 meV in the second, and that gain is counted. One that runs out of steps may have up to 50 meV left. The size correction (after Kumagai and Oba) uses a static permittivity of 11.7 to 12.5 by axis.", "The remaining notes are on the crystal's structure and ground state.", "The gap in r²SCAN is typically 20 to 30% too narrow, by our tests."], "caution": "Some of these results are doubtful; see the notes after them.", "values": {"host_band_gap_eV": 6.64, "stable_charges": [2, 1, -1], "transition_levels": [{"charges": "+2/+1", "above_valence_band_eV": 0.75, "below_conduction_band_eV": 5.89}, {"charges": "+1/-1", "above_valence_band_eV": 1.55, "below_conduction_band_eV": 5.1}], "formation_energy_with_fermi_level_at_valence_band_top_eV": {"+2": 0.12, "+1": 0.87, "0": 2.72, "-1": 3.96}, "formation_energy_with_fermi_level_in_mid_gap_eV": 0.64, "growth_for_these_energies": {"favours_the_defect": "most", "chemical_potentials_from_elements_at_0_K_eV": {"Mg": -4.85, "Y": -8.2}, "in_equilibrium_with": ["O₂ gas at 1000 K and 1 bar", "solid MgF₂ from the Materials Project", "solid MgO from the Materials Project"]}, "unpaired_electrons": {"+2": 1, "+1": 0, "-1": 0}, "capture_of_a_carrier": {"charge_before": 0, "captures": "electron", "zero_phonon_line_eV": 5.4, "relaxation_energy_eV": 1.86, "mean_phonon_energy_meV": 49, "huang_rhys_factor": 38.4, "classical_barrier_to_nonradiative_capture_eV": 1.68, "emission_peak_if_radiative_eV": 3.54, "emission_width_at_300_K_eV": 0.83}}, "structure": {"cell": {"a": 3.797, "c": 18.905}, "sites": [["Y", "6c", 0, 0, 0.2415], ["O", "6c", 0, 0, 0.1213], ["F", "6c", 0, 0, 0.3696]], "relaxed_in": "r²SCAN", "starting_structure": "a measured one from the Crystallography Open Database"}, "ground_state": {"method": "r²SCAN", "program": "our DFT code", "energy_above_hull_meV_per_atom": 0, "magnetic_order": "none"}, "notes_on_the_results": {"notes": ["Aligned by the mean electrostatic potential, HSE06's valence-band top lies 0.75 eV below r²SCAN's, and its conduction-band bottom 0.39 eV above r²SCAN's, whose gap is 5.50 eV with the supercell's settings. Unless it is said below, a deep level stays put while those edges move, so its depth changes by that edge's shift.", "With r²SCAN, VASP also relaxed the states that are stable or nearly so in a larger supercell, of 132 atoms whose images lie 12.8 Å apart, and corrected them likewise. That changed their energies by +0.11 eV at +2, +0.05 eV at +1, +0.01 eV at 0 and +0.03 eV at −1. The results include those changes, while the structures, the relaxation that follows a capture and any other state's energy are the first cell's. Counting from the valence-band top, the first cell alone gave (+2/+1) at 0.81 eV; (+1/−1) at 1.55 eV.", "The level (+1/−1) takes more than one electron at once (negative U), and there the charge 0 lies 0.31 eV higher.", "At a charge of −1, it has 4 O at 2.11 Å, where Y had 4 O at 2.26 Å and 4 F at 2.43 Å, and lies 0.3 Å off the site. At a charge of +1, it has 3 O at 2.01 to 2.11 Å and 2 F at 2.05 Å, where Y had 4 O at 2.26 Å and 4 F at 2.43 Å, and lies 0.5 Å off the site, and one O atom has moved 1.3 Å off its site. At a charge of +2, with one unpaired electron and 87% of the atoms' spin on two O, it has 3 F at 2.00 to 2.58 Å and 3 O at 2.10 Å, where Y had 4 O at 2.26 Å and 4 F at 2.43 Å, and lies 0.6 Å off the site, and one O atom has moved 1.2 Å towards the defect's site.", "At a charge of 0 the defect can capture an electron from the conduction-band bottom, which frees 5.40 eV. The atoms then move, by 3.6 amu^½ Å in mass-weighted distance, and give 1.86 eV to phonons, so the emission peaks at 3.54 eV. Of that relaxation, 0.47 eV is the correction for the cell's size, mostly for the ions' polarisation beyond it. The motion and its forces are only those within the cell. By the forces that set off that motion, the phonons' mean energy is 49 meV, and so the Huang–Rhys factor is 38. That makes the band 0.71 eV wide at half its height in the cold, and 0.83 eV at 300 K. The two states' parabolas cross 1.7 eV up, which is the classical barrier to capture without light. Any error in HSE06's gap passes into these energies. This capture is at the level (0/−1), 1.24 eV above the valence-band top and 5.40 eV below the conduction-band bottom. That isn't among the levels above, since the state at a charge of 0 misses being stable by 0.31 eV where it comes nearest. In that state, with one unpaired electron and 91% of the atoms' spin on two O, it has 4 O at 2.12 to 2.29 Å and 2 F at 2.20 to 2.27 Å, where Y had 4 O at 2.26 Å and 4 F at 2.43 Å. Stiff modes rule the phonons' mean energy, so the Huang–Rhys factor is a lower bound. The electron is taken from its band's edge, though by this method it first traps itself in this crystal, by perhaps 0.66 eV, which would lower the zero-phonon line by as much. In our tests in GaN, this method's emission peaks were 0.15 to 0.9 eV too low.", "With the Fermi level at the valence-band top, the formation energy is 1.66 eV at a charge of +3. By these runs that charge is never stable, and in a larger cell the defect may not keep it.", "F₂ and O₂ are taken as no richer than at 1000 K and 1 bar, and all else is at 0 K. With the Fermi level less than 2.68 eV below the conduction-band bottom its energy is below zero, so it would form until it had pushed the Fermi level back.", "By this method, the last hole at a charge of +2 is bound hardly more deeply, if at all, than one that traps itself in the perfect crystal, which gains 0.97 eV with its self-interaction avoided. So it may belong or pass to the host, and that charge may not be stable. This Mg has no valence electron left to give once the defect's charge is −1, so at +1 the further holes are on the host's atoms, some of which may have formed a new bond. Only the nearest neighbours are listed, so longer bonds may be left out. HSE06 often makes so wide a gap too narrow, by a few tenths of an eV or, in the widest, by over 2 eV, so levels may lie further from one edge or both than is given, and one just inside the true gap may be missed. The edges' error also passes into the formation energies of charged states, and of those with a shallow or localised carrier."]}, "run_times": {"this_property": ["Our DFT code, r²SCAN single point (6 atoms, 108 k-points): 3 s on 4 vCPUs (AMD EPYC).", "Our DFT code, HSE06 single point with band energies (6 atoms, 64 k-points, bands at 4 k-points): 24 s on 16 vCPUs (Intel Xeon).", "Our DFT code, r²SCAN single point with band energies (6 atoms, 256 k-points, bands at 4 k-points): 3 s on 4 vCPUs (AMD EPYC).", "Our DFT code, r²SCAN DFPT Γ-point phonons, permittivity and Born charges with their ground state (6 atoms, 108 k-points, 108-point k-mesh for the density and further k-points of its own for the field's response): 9 s on 4 vCPUs (AMD EPYC).", "pydefect, finite-size charge corrections, 28 runs: 2 to 3 s each on 4 vCPUs (AMD EPYC), summing to 59 s.", "Its runs, timed or not, include those on the perfect crystal, and any on an element, but not those behind its hull of competing phases."]}}